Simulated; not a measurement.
{"formula": "Zr2Ni4ZnAl", "space_group": "P-3m1", "property": "relaxed structure and formation energy", "method": {"name": "r²SCAN", "program": "dft", "known_error": "On alloys and other crystals with few anions or none in our tests, it missed measured formation enthalpies by 0.05 eV per atom and volumes by 1.5% on average. Its competing phases and elements may have used any of our builds. Put on one zero, their energies agreed within 0.13 meV per atom in nine of ten, but about one magnetic run in fifty ended in another state."}, "notes": ["A learned potential took the relaxation's first steps, and DFT finished it. No distortion of lower symmetry was looked for, except any that an order of spins or orbitals brings, so the crystal may be unstable against one.", "The hull is built from a list of measured and predicted phases of these elements, in the same method. Most of those were relaxed by a learned potential and then loosely by DFT, which in a few left the potential's cell as it was.", "In our tests the cohesive energies of 22 transition metals missed by 0.4 eV per atom on average, and a compound carries its elements' errors in proportion.", "The states at the Fermi level are averaged over about 0.1 eV.", "A label such as Ni1 counts that element's sites, in the structure's order.", "Our list of phases has no other structure of this formula, so none was compared."], "structure": {"cell": {"a": 4.067, "c": 8.023}, "sites": [["Zr", "2d", "1/3", "2/3", 0.2484], ["Ni", "2d", "1/3", "2/3", 0.5839], ["Ni", "2d", "1/3", "2/3", 0.9151], ["Zn", "1a", 0, 0, 0], ["Al", "1b", 0, 0, 0.5]], "relaxed_in": "r²SCAN", "before_relaxation": {"source": "a calculated one from the Open Quantum Materials Database", "space_group": "P-3m1", "cell": {"a": 4.106, "c": 8.03}, "sites": [["Zr", "2d", "1/3", "2/3", 0.2487], ["Ni", "2d", "1/3", "2/3", 0.5855], ["Ni", "2d", "1/3", "2/3", 0.913], ["Zn", "1a", 0, 0, 0], ["Al", "1b", 0, 0, 0.5]]}}, "values": {"formation_energy_eV_per_atom": -0.531, "energy_above_hull_meV_per_atom": 4, "cohesive_energy_eV_per_atom": 4.91, "band_gap_eV": 0.0, "states_at_fermi_level_per_eV_per_atom": 0.71, "unenhanced_sommerfeld_coefficient_mJ_per_K2_per_mol_of_atoms": 1.66, "density_g_per_cm3": 7.36, "volume_Å3_per_atom": 14.37, "magnetic_order": "none", "dimensions_of_bonding": 3, "is_polar": false, "nearest_neighbours_Å": {"Ni–Al": 2.44, "Ni–Zn": 2.45, "Zr–Ni": 2.67}, "neighbours": {"Zr": "8 Ni (1 at 2.67, 4 at 2.69 and 3 at 2.71 Å), 3 Zn at 3.08 Å and 3 Al at 3.10 Å", "Ni1": "3 Al at 2.44 Å, 4 Ni (1 at 2.66 and 3 at 2.71 Å) and 4 Zr (1 at 2.69 and 3 at 2.71 Å)", "Ni2": "3 Zn at 2.45 Å, 4 Ni (1 at 2.66 and 3 at 2.71 Å) and 4 Zr (1 at 2.67 and 3 at 2.69 Å)", "Zn": "6 Ni at 2.45 Å and 6 Zr at 3.08 Å", "Al": "6 Ni at 2.44 Å and 6 Zr at 3.10 Å"}, "lowest_mixture_of_other_formulas": [{"formula": "Ni2ZrAl", "space_group": "P6_3/mmc", "share_of_atoms": 0.5, "formation_energy_eV_per_atom": -0.639, "structure_is_from": "OQMD"}, {"formula": "ZrNi2Zn", "space_group": "P6_3/mmc", "share_of_atoms": 0.5, "formation_energy_eV_per_atom": -0.432, "structure_is_by_analogy": true}], "energy_above_that_mixture_meV_per_atom": 4}, "notes_on_the_results": {"notes": ["The formation energy is relative to ω-Zr (lower in r²SCAN than its usual form), ferromagnetic fcc Ni, hcp Zn and fcc Al.", "The relaxed crystal is itself among the listed phases, one from OQMD.", "No lower state came from starting with parallel or opposed spins."]}, "run_times": {"relaxation_and_ground_state": ["The learned potential PET-OMat, first guess at the structure, which DFT may not use (8 atoms): 12 s on 4 vCPUs (Intel Xeon).", "r²SCAN single point, 9 runs (8 atoms): from 7 s (375 k-points, light settings) to 19 s (375 k-points, spin-polarised, light settings) on 4 vCPUs (AMD EPYC), summing to 1.8 min.", "r²SCAN single point, 4 runs (16 atoms, spin-polarised, light settings): from 6 s (225 k-points) to 28 s (288 k-points) on 16 vCPUs, summing to 80 s.", "r²SCAN relaxation (8 atoms, 405 k-points, 5 steps): 9 s on 16 vCPUs (AMD EPYC).", "r²SCAN single point with band energies (8 atoms, 450 k-points, bands at 202 k-points): 9 s on 16 vCPUs (AMD EPYC).", "Together these used 34 vCPU-minutes."]}}